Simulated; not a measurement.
{"material": "amorphous SiO₂/largely crystalline HfO₂ with an oxide layer of 75% Po and 25% La", "family": "dipole layers between amorphous silica and largely crystalline hafnia", "design": {"dopant": "La", "codopant": "Po", "share": 75}, "added_cations_1e14_per_cm2": {"La": 1.81, "Po": 5.44}, "method": "Learned potentials made this structure. NEP89 quenched the two films, and PET-MAD relaxed them, and then, with every mass set to 25 u, melted the middle of the stack at 5000 K, held it at 3200 K for 4.5 ps, cooled it to 1400 K in 9 ps and then to 100 K, and relaxed it. r²SCAN at 500 eV (PAW, Γ point, dipole correction) then relaxed it for up to 12 steps, towards 0.12 eV/Å. Atoms tagged 0 stayed where the potentials put them, and those tagged 2 moved as one body. The undoped stacks' and crystalline oxides' values were calculated beforehand in the DFT code, with the same PAW files. A threshold shift is the vacuum step of a blank, which is the same stack with a layer of HfO₂, less this stack's.", "check_against_measurements": "This method missed its check: for six elements, differences between mean shifts were 0.32 V off, where 0.25 was allowed and predicting no change gives 0.44. That supports a large change's direction, and not its size. The other quantities are unchecked. No measured shift was compared for Po.", "limits": "There is no silicon channel, gate metal or fixed charge, and the layer was put at the interface by hand. The potentials have no explicit long-range electrostatics. PET-MAD's energies favour large dipoles more than r²SCAN's do, so it probably exaggerates differences between layers. The slab's free faces can set its gap. The melt's height is fixed by an assumed volume for each oxide, which the added thickness mostly repeats.", "note": "This is one small glass. Its step scatters from glass to glass by 0.6 to 1.2 V, depending on the layer, so only the mean of many is a prediction. A state's shares are as the DFT code divides it among the atoms, and another division would give other shares.", "zero_of_the_shifts": "The blank only adds HfO₂ to HfO₂, which should shift nothing, yet its vacuum step lies 0.26 ± 0.05 V from that of the stack with no layer, for an unknown cause. So the zero of these shifts is unsure by about that much, and those from the blank were mostly more negative than the measured ones.", "threshold_shift_of_all_cells_V": {"mean": -0.697, "standard_error": 0.066, "cells": 127, "mean_from_the_stack_with_no_layer": -0.438}, "r2SCAN": {"vacuum_step_hafnia_less_silica_eV": -1.761, "slab_gap_eV": 2.219, "highest_filled_state_shares": {"O": 0.93, "Si": 0.07, "Hf": 0.0, "Po": 0.0, "La": 0.0}, "lowest_empty_state_shares": {"O": 0.47, "Si": 0.01, "Hf": 0.07, "Po": 0.43, "La": 0.02}, "threshold_shift_V": 0.373, "largest_force_left_eV_per_angstrom": 0.395, "dopants": {"La": {"effective_coordination_number": 5.29, "oxygen_bond_angstrom": 2.428, "share_of_its_oxygens_on_Si": 0.33, "share_of_its_oxygens_on_Hf": 0.11}, "Po": {"effective_coordination_number": 3.39, "oxygen_bond_angstrom": 2.051, "share_of_its_oxygens_on_Si": 0.45, "share_of_its_oxygens_on_Hf": 0.25}}, "Si_O_Si_bridges": 41, "oxygens_on_one_Si": 14, "O_O_bonds": 0}, "structure_from_the_learned_potentials": {"cell_angstrom": [10.5, 10.5, 29.0], "elements": "O O O Si O O Si Si O O O O O O Si O O Si Si O O O Si O O Si Si Si Si O O O Si Si O O O O O O O O O Si O Si O O O O O O Si Si Si O Si O Si O Si O O Si O Si Si O O O O O O O Hf O O O Hf O O O Hf O O O O Hf Hf Hf O Hf Hf Hf O Hf Hf O Hf O Hf Hf O O O Hf Hf O O O O O Hf O O O Hf O O O Hf Hf O Hf O Hf Hf O O O O O O O O O Hf O O O O O O O O Po O La O Po O Po Po O O O O O Po La O O O O O Po O", "tags": "00101011101100111000011000001111010101111000110011001100011111110000110021212221121112122211212111211121221221111212221222212111111222112222121211111111111111111111111", "positions_angstrom": [[1.993, 1.491, 8.61], [4.124, 2.274, 7.213], [3.053, 7.182, 11.599], [9.264, 4.665, 5.689], [10.19, 7.97, 16.521], [5.684, 2.677, 5.182], [4.906, 9.01, 8.916], [4.567, 2.561, 10.622], [6.247, 0.721, 12.164], [8.797, 4.752, 7.243], [5.622, 7.548, 12.466], [0.492, 5.658, 9.279], [2.145, 7.383, 7.673], [10.11, 0.345, 8.365], [4.556, 6.551, 11.813], [2.96, 4.74, 16.144], [3.494, 3.24, 9.644], [0.971, 0.713, 7.603], [4.201, 2.12, 5.607], [4.209, 0.537, 5.245], [8.827, 8.846, 5.698], [5.641, 1.681, 9.779], [8.738, 10.241, 8.932], [0.707, 1.694, 6.32], [6.186, 9.282, 5.678], [2.077, 8.446, 6.44], [9.853, 7.606, 6.008], [4.667, 9.713, 6.066], [4.836, 1.17, 12.988], [8.138, 3.25, 15.214], [6.696, 4.913, 8.691], [4.178, 5.255, 7.888], [0.854, 7.152, 8.638], [5.304, 5.841, 8.764], [7.365, 2.613, 7.312], [5.538, 7.549, 8.514], [4.688, 10.034, 7.655], [3.568, 9.01, 9.823], [4.232, 5.281, 12.88], [1.122, 8.06, 9.94], [4.95, 2.624, 13.792], [10.065, 7.369, 7.635], [2.804, 2.816, 5.034], [7.881, 3.848, 8.23], [0.611, 6.819, 13.187], [6.539, 0.586, 10.557], [1.689, 9.894, 7.045], [1.978, 3.761, 7.311], [8.933, 6.178, 10.855], [8.959, 8.79, 9.61], [3.549, 8.567, 5.765], [7.71, 10.076, 7.702], [2.395, 8.54, 10.846], [9.8, 4.97, 10.188], [2.926, 2.761, 8.18], [8.186, 3.61, 5.016], [1.425, 3.113, 5.926], [6.043, 9.618, 9.979], [1.688, 3.819, 15.747], [5.464, 8.081, 16.37], [7.096, 4.502, 15.382], [5.908, 4.384, 16.455], [8.082, 0.714, 10.08], [5.32, 4.021, 13.039], [9.304, 6.249, 5.272], [7.235, 2.443, 5.69], [7.643, 9.903, 6.091], [7.726, 0.898, 5.4], [8.899, 3.765, 9.518], [0.014, 4.252, 11.484], [0.268, 4.088, 5.355], [0.856, 7.983, 5.457], [8.452, 4.658, 23.932], [1.427, 6.358, 18.326], [1.908, 2.905, 23.556], [9.513, 4.598, 20.332], [8.449, 1.158, 23.927], [0.436, 9.906, 22.17], [9.822, 8.155, 22.457], [4.34, 1.124, 20.315], [7.041, 8.164, 20.109], [0.434, 2.907, 22.169], [5.641, 8.224, 18.517], [1.727, 10.424, 17.869], [4.522, 2.839, 18.424], [3.159, 9.913, 21.972], [4.301, 8.136, 20.209], [1.908, 9.906, 23.558], [1.908, 6.404, 23.552], [7.159, 6.405, 23.56], [9.704, 9.965, 18.442], [3.012, 2.933, 19.865], [4.574, 8.158, 22.454], [2.978, 9.948, 19.806], [3.202, 8.158, 23.924], [8.218, 9.848, 19.831], [8.065, 6.357, 19.843], [6.602, 6.436, 18.42], [7.155, 2.905, 23.556], [4.089, 6.468, 18.047], [8.297, 2.864, 19.935], [0.353, 4.631, 18.622], [0.759, 1.157, 23.984], [3.849, 1.58, 11.728], [3.202, 4.655, 23.922], [9.822, 1.156, 22.457], [0.392, 1.206, 18.786], [6.011, 8.159, 23.984], [5.684, 2.905, 22.166], [8.052, 8.961, 12.125], [6.879, 9.811, 18.253], [8.042, 0.252, 14.554], [5.596, 1.032, 18.525], [3.161, 6.407, 21.968], [1.538, 2.892, 18.489], [5.687, 6.407, 22.17], [4.57, 1.155, 22.456], [0.761, 4.658, 23.982], [1.806, 1.095, 20.205], [8.41, 9.906, 21.973], [7.157, 9.906, 23.556], [9.82, 4.656, 22.457], [8.452, 8.156, 23.93], [5.428, 4.739, 18.36], [0.761, 8.153, 23.983], [2.835, 6.459, 19.811], [0.15, 7.997, 18.461], [6.526, 4.71, 13.853], [9.58, 1.139, 20.388], [9.524, 8.096, 20.253], [6.606, 1.611, 16.879], [8.409, 6.406, 21.974], [0.437, 6.405, 22.162], [6.01, 4.656, 23.981], [9.48, 2.748, 18.334], [1.806, 4.694, 20.139], [4.573, 4.656, 22.452], [6.008, 1.155, 23.983], [3.155, 2.901, 21.969], [3.201, 1.157, 23.932], [4.297, 4.784, 20.189], [8.406, 2.909, 21.972], [2.468, 8.293, 16.18], [5.688, 9.907, 22.164], [8.768, 7.863, 14.262], [8.439, 1.445, 16.082], [0.74, 10.356, 14.936], [6.57, 8.957, 14.17], [0.391, 4.372, 16.584], [2.452, 0.118, 15.87], [5.098, 5.981, 10.42], [7.554, 7.704, 10.668], [3.784, 6.829, 15.944], [4.324, 9.961, 18.278], [1.921, 2.221, 15.879], [1.791, 9.496, 11.945], [7.004, 4.33, 19.573], [1.763, 8.327, 19.792], [9.783, 6.463, 15.264], [10.315, 9.269, 13.086], [7.905, 5.823, 15.834], [5.512, 3.585, 11.485], [1.222, 4.083, 14.158], [9.432, 6.283, 18.419], [7.076, 1.239, 19.871], [1.543, 5.194, 12.492], [4.546, 10.479, 13.998]]}, "structure_after_r2SCAN": {"cell_angstrom": [10.5, 10.5, 29.0], "elements": "O O O Si O O Si Si O O O O O O Si O O Si Si O O O Si O O Si Si Si Si O O O Si Si O O O O O O O O O Si O Si O O O O O O Si Si Si O Si O Si O Si O O Si O Si Si O O O O O O O Hf O O O Hf O O O Hf O O O O Hf Hf Hf O Hf Hf Hf O Hf Hf O Hf O Hf Hf O O O Hf Hf O O O O O Hf O O O Hf O O O Hf Hf O Hf O Hf Hf O O O O O O O O O Hf O O O O O O O O Po O La O Po O Po Po O O O O O Po La O O O O O Po O", "tags": "00101011101100111000011000001111010101111000110011001100011111110000110021212221121112122211212111211121221221111212221222212111111222112222121211111111111111111111111", "positions_angstrom": [[1.993, 1.491, 8.61], [4.124, 2.274, 7.213], [3.142, 7.008, 11.469], [9.264, 4.665, 5.689], [10.858, 7.528, 16.242], [5.684, 2.677, 5.182], [4.931, 8.963, 8.885], [4.566, 2.436, 10.587], [6.339, 0.635, 12.118], [8.797, 4.752, 7.243], [5.531, 7.533, 12.748], [0.517, 5.633, 9.239], [2.145, 7.383, 7.673], [10.11, 0.345, 8.365], [4.651, 6.533, 11.88], [3.206, 4.526, 15.543], [3.44, 3.126, 9.704], [0.971, 0.713, 7.603], [4.201, 2.12, 5.607], [4.209, 0.537, 5.245], [8.827, 8.846, 5.698], [5.598, 1.54, 9.721], [8.756, 10.218, 8.915], [0.707, 1.694, 6.32], [6.186, 9.282, 5.678], [2.077, 8.446, 6.44], [9.853, 7.606, 6.008], [4.667, 9.713, 6.066], [4.979, 1.106, 12.977], [8.252, 2.87, 14.653], [6.722, 4.93, 8.676], [4.065, 5.205, 8.267], [0.854, 7.152, 8.638], [5.327, 5.828, 8.864], [7.365, 2.613, 7.312], [5.543, 7.503, 8.469], [4.688, 10.034, 7.655], [3.6, 8.951, 9.793], [4.345, 5.166, 12.822], [1.145, 8.013, 9.973], [5.173, 2.572, 13.709], [10.065, 7.369, 7.635], [2.804, 2.816, 5.034], [7.881, 3.848, 8.23], [0.865, 6.393, 13.108], [6.55, 0.5, 10.508], [1.689, 9.894, 7.045], [1.978, 3.761, 7.311], [8.997, 6.076, 10.828], [9.024, 8.768, 9.573], [3.549, 8.567, 5.765], [7.71, 10.076, 7.702], [2.482, 8.412, 10.836], [9.856, 4.881, 10.131], [2.926, 2.761, 8.18], [8.186, 3.61, 5.016], [1.425, 3.113, 5.926], [6.083, 9.518, 9.964], [2.106, 3.367, 15.314], [6.032, 7.657, 16.16], [7.372, 4.194, 15.064], [6.185, 4.017, 16.138], [8.09, 0.67, 10.063], [5.479, 3.942, 12.894], [9.304, 6.249, 5.272], [7.235, 2.443, 5.69], [7.643, 9.903, 6.091], [7.726, 0.898, 5.4], [8.911, 3.697, 9.485], [0.092, 4.079, 11.35], [0.268, 4.088, 5.355], [0.856, 7.983, 5.457], [9.028, 4.119, 23.653], [1.986, 5.821, 18.036], [2.484, 2.366, 23.277], [10.1, 4.062, 20.028], [9.026, 0.619, 23.648], [1.012, 9.367, 21.891], [10.399, 7.616, 22.178], [4.919, 0.595, 20.038], [7.63, 7.647, 19.826], [1.01, 2.368, 21.889], [6.21, 7.723, 18.255], [2.286, 9.829, 17.69], [5.079, 2.324, 18.159], [3.735, 9.374, 21.693], [4.868, 7.614, 19.928], [2.484, 9.367, 23.279], [2.485, 5.865, 23.272], [7.735, 5.866, 23.28], [10.26, 9.438, 18.198], [3.569, 2.395, 19.583], [5.151, 7.619, 22.175], [3.548, 9.422, 19.525], [3.779, 7.619, 23.645], [8.778, 9.334, 19.565], [8.659, 5.834, 19.554], [7.154, 5.918, 18.179], [7.731, 2.366, 23.277], [4.627, 5.926, 17.783], [8.856, 2.326, 19.66], [0.918, 4.084, 18.309], [1.336, 0.618, 23.705], [3.922, 1.489, 11.769], [3.779, 4.116, 23.643], [10.398, 0.617, 22.177], [0.968, 0.652, 18.555], [6.587, 7.62, 23.705], [6.26, 2.366, 21.887], [8.202, 8.72, 12.132], [7.43, 9.334, 18.0], [8.612, -0.049, 14.441], [6.19, 0.542, 18.306], [3.737, 5.868, 21.689], [2.12, 2.327, 18.171], [6.263, 5.868, 21.89], [5.146, 0.616, 22.177], [1.338, 4.12, 23.703], [2.383, 0.582, 19.968], [8.986, 9.367, 21.694], [7.734, 9.367, 23.277], [10.396, 4.117, 22.178], [9.029, 7.617, 23.651], [5.988, 4.235, 18.125], [1.338, 7.614, 23.704], [3.395, 5.926, 19.528], [0.735, 7.494, 18.195], [6.745, 4.65, 13.6], [10.152, 0.614, 20.123], [10.101, 7.54, 19.978], [7.43, 1.356, 16.889], [8.985, 5.867, 21.695], [1.013, 5.866, 21.883], [6.586, 4.117, 23.702], [10.052, 2.186, 18.068], [2.378, 4.139, 19.822], [5.15, 4.117, 22.173], [6.585, 0.616, 23.704], [3.732, 2.362, 21.69], [3.777, 0.618, 23.653], [4.87, 4.259, 19.923], [8.982, 2.37, 21.693], [3.125, 7.841, 15.628], [6.265, 9.368, 21.884], [9.063, 7.499, 14.25], [9.08, 1.384, 15.733], [1.1, 10.103, 14.909], [6.911, 8.777, 14.21], [0.826, 3.739, 16.271], [2.924, -0.294, 15.617], [5.435, 6.096, 10.544], [7.695, 7.618, 10.593], [4.391, 6.336, 15.628], [4.898, 9.484, 18.005], [2.664, 1.846, 15.463], [1.981, 9.328, 12.017], [7.586, 3.796, 19.288], [2.341, 7.781, 19.53], [10.149, 6.054, 15.094], [10.508, 9.036, 13.161], [8.3, 5.339, 15.679], [5.558, 3.498, 11.341], [1.48, 3.536, 13.762], [9.989, 5.77, 18.086], [7.633, 0.702, 19.697], [1.728, 4.83, 12.239], [4.737, 10.435, 14.03]]}, "run_times": ["melt and quench of 2 cells with the learned potential PET-MAD, 64 runs (167 atoms): 2,121 to 5,614 s each on 4 vCPUs (AMD EPYC, Intel Xeon).", "r²SCAN relaxation, 128 runs (167 atoms): 525 to 2,650 s each on 16 vCPUs (AMD EPYC, Intel Xeon).", "HSE06 single point, 4 runs (167 atoms): 605 to 1,013 s each on 16 vCPUs (AMD EPYC)."]}